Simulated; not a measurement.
{"formula": "Ta6WMo5", "space_group": "Immm", "property": "orbital make-up of the electronic states", "method": {"name": "r²SCAN, with Löwdin's projections of the states", "program": "our DFT code", "known_error": "In our tests on 61 crystals, our DFT code and VASP agreed within 0.05 eV on a centre and 1 point on a share nine times in ten, but another choice of orbitals often changes a share by 10 to 60% of itself, and typically moves a centre by 0.1 eV, or by 0.3 for an early metal's d and 0.7 for a metal's p."}, "notes": ["Our DFT code projects the states on free atoms' orbitals, made orthogonal by Löwdin's method, and our own script averages over energy, so counts and shares are approximate.", "A shell's centre is the mean energy of the middle 80% of its filled states, over all its element's atoms, and its marks are the means around their 10% and 90% points. Its count includes its share of the bonds, so a formally empty shell has one too.", "Energies are from the Fermi level, and states are counted down to −17 eV. A shell may have gaps between its marks, so its centre is a mean and needn't be a level. Weight in a distant band can pull a mark far out, and the centre too.", "Densities of states are of both spins, and are converged to about 5%, except beside narrow peaks and in dips. Those at the Fermi level are averaged over about 0.1 eV, so beside a steep edge they take in its tail.", "The rest of the states lies in shells that aren't named, such as most elements' outer s, or in no orbital, as between the atoms. Most metals' empty p shells aren't projected on, so their neighbours' counts and shares take in part of that weight.", "These states are calculated without spin–orbit coupling, which would split Ta 5d and W 5d."], "structure": {"cell": {"a": 4.548, "b": 6.432, "c": 13.645}, "sites": [["Ta", "4g", 0, 0.2508, 0], ["Ta", "8l", 0, 0.2496, 0.333], ["W", "2b", 0, 0.5, 0.5], ["Mo", "2c", 0.5, 0.5, 0], ["Mo", "4i", 0, 0, 0.1661], ["Mo", "4j", 0.5, 0, 0.3331]], "relaxed_in": "r²SCAN", "starting_structure": "a calculated one from the Alexandria database"}, "values": {"filled_shells": {"Ta 5d": {"electrons_per_atom": 3.9, "centre_eV": -2.06, "lower_mark_eV": -4.0, "upper_mark_eV": -0.5}, "W 5d": {"electrons_per_atom": 5.0, "centre_eV": -2.02, "lower_mark_eV": -4.0, "upper_mark_eV": -0.4}, "Mo 4d": {"electrons_per_atom": 5.3, "centre_eV": -1.97, "lower_mark_eV": -4.0, "upper_mark_eV": -0.5}}, "states_at_the_fermi_level_per_eV_per_atom": 0.64, "mean_states_per_eV_per_atom_in_ranges_from_the_fermi_level": {"−1.5 to 0 eV": 1.3, "−0.3 to 0 eV": 0.92, "0 to 0.3 eV": 0.49, "0 to 1.5 eV": 0.4}, "shares_at_the_fermi_level_percent": {"Mo 4d": 42, "Ta 5d": 31, "W 5d": 9, "the rest": 18}, "states_at_the_fermi_level_per_eV_per_atom_of_its_element": {"Ta 5d": 0.4, "W 5d": 0.69, "Mo 4d": 0.63}}, "ground_state": {"method": "r²SCAN", "program": "our DFT code", "energy_above_hull_meV_per_atom": 3, "magnetic_order": "none"}, "notes_on_the_results": {"notes": ["Within 1.5 eV of the Fermi level the density of states, per eV and atom and averaged over about 0.1 eV, is highest (1.81) at −0.70 eV. It stays above half of that from −2.33 to −0.12 eV, which reaches beyond those 1.5 eV. Within 1.5 eV of the Fermi level it is lowest (0.21) at +1.35 eV."]}, "run_times": {"this_property": ["Our DFT code, r²SCAN single point with density of states (12 atoms, 8×8×8 k-mesh, 15×15×15 k-mesh for the density of states): 58 s on 16 vCPUs (AMD EPYC)."]}}